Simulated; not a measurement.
{"formula": "BaUTeO6", "space_group": "P-31c", "property": "orbital make-up of the electronic states", "method": {"name": "r²SCAN, with Löwdin's projections of the states", "program": "our DFT code", "known_error": "In our tests on 61 crystals, our DFT code and VASP agreed within 0.05 eV on a centre and 1 point on a share nine times in ten, but another choice of orbitals often changes a share by 10 to 60% of itself, and typically moves a centre by 0.1 eV, or by 0.3 for an early metal's d and 0.7 for a metal's p."}, "notes": ["Our DFT code projects the states on free atoms' orbitals, made orthogonal by Löwdin's method, and our own script averages over energy, so counts and shares are approximate.", "A shell's centre is the mean energy of the middle 80% of its filled states, over all its element's atoms, and its marks are the means around their 10% and 90% points. Its count includes its share of the bonds, so a formally empty shell has one too.", "What a shell has below the lowest energy that is counted, as in the 2s bands of N, O and F, is left out, so its count can be short.", "Energies are from the valence-band top, and states are counted down to −12 eV, or −17 for Ba 5p and Te 5s. A shell may have gaps between its marks, so its centre is a mean and needn't be a level. Weight in a distant band can pull a mark far out, and the centre too.", "In reality the 5f states of U are much changed by spin–orbit coupling and by correlation, which are left out, so their figures are only a rough guide.", "The shares of the highest filled and the lowest empty state are means over any states that are degenerate with them. Those within 0.3 eV can differ, since a flatter band nearby can outweigh that state.", "The rest of the states lies in shells that aren't named, such as most elements' outer s, or in no orbital, as between the atoms. Most metals' empty p shells aren't projected on, so their neighbours' counts and shares take in part of that weight.", "The empty d shell of Ba is projected on for the shares, and not for the counts.", "The d shells of Ba and U are wide enough to take in part of the neighbours' states, so their weight in the filled states can be too high.", "These states are calculated without spin–orbit coupling, which would split Ba 5p and Te 5p.", "The remaining notes are on the crystal's structure and ground state.", "Where empty 5f levels set the gap, that in r²SCAN can be far narrower than a hybrid functional's, and we haven't tested it against measurement.", "With spin–orbit coupling a gap in r²SCAN is usually too narrow, so it needn't be nearer the real one than the gap without."], "values": {"filled_shells": {"Ba 5p": {"electrons_per_atom": 5.9, "centre_eV": -11.14, "lower_mark_eV": -11.3, "upper_mark_eV": -10.3}, "U 6d": {"electrons_per_atom": 1.7, "centre_eV": -3.85, "lower_mark_eV": -6.1, "upper_mark_eV": -1.8}, "U 5f": {"electrons_per_atom": 2.5, "centre_eV": -2.15, "lower_mark_eV": -4.0, "upper_mark_eV": -0.1}, "Te 5s": {"electrons_per_atom": 1.7, "centre_eV": -7.8, "lower_mark_eV": -13.1, "upper_mark_eV": 0.0}, "Te 5p": {"electrons_per_atom": 1.6, "centre_eV": -5.29, "lower_mark_eV": -5.7, "upper_mark_eV": -3.5}, "O 2p": {"electrons_per_atom": 4.8, "centre_eV": -2.77, "lower_mark_eV": -5.2, "upper_mark_eV": -1.3}}, "shares_within_0.3_eV_of_the_valence_band_top_percent": {"O 2p": 44, "Te 5s": 24, "U 5f": 20, "U 6d": 5, "Ba 5d": 1, "the rest": 5}, "shares_within_0.3_eV_of_the_conduction_band_bottom_percent": {"U 5f": 97, "O 2p": 2}, "shares_of_the_highest_filled_state_percent": {"O 2p": 44, "Te 5s": 24, "U 5f": 21, "U 6d": 6, "the rest": 4}, "shares_of_the_lowest_empty_state_percent": {"U 5f": 98, "O 2p": 1, "Ba 5d": 1}}, "structure": {"cell": {"a": 5.773, "c": 11.115}, "sites": [["Ba", "2b", 0, 0, 0], ["U", "2c", "1/3", "2/3", 0.25], ["Te", "2d", "2/3", "1/3", 0.25], ["O", "12i", 0.0078, 0.3796, 0.1498]], "relaxed_in": "r²SCAN", "starting_structure": "a calculated one from the Alexandria database"}, "ground_state": {"method": "r²SCAN", "program": "our DFT code", "energy_above_hull_meV_per_atom": 148, "magnetic_order": "none"}, "notes_on_the_results": {"notes": ["The highest energy at which Ba 5p holds most of the states is −11.00 eV, and the next band begins 0.55 eV above that."]}, "run_times": {"this_property": ["Our DFT code, r²SCAN single point with density of states, 2 runs (18 atoms, 75 k-points, 605-point k-mesh for the density of states): 27 to 34 s each on 16 vCPUs (Intel Xeon).", "Of these, the runs added for the analysis of the shells (methods run: r²SCAN) used 9.1 vCPU-minutes.", "Of these, the runs added for the analysis of the band edges (methods run: r²SCAN) used 7.2 vCPU-minutes.", "A calculation may also rest on runs that weren't added for it."]}}